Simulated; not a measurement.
{"film": "amorphous In₂O₃ (in cells of 150 atoms)", "defect": "an oxygen vacancy", "series": "Oxygen vacancies in amorphous In₂O₃ (in cells of 150 atoms), from site to site", "method": "Plane-wave PAW DFT in our DFT code, at the one k-point (¼, ¼, ¼) and at the film's own fixed lattice. r²SCAN found the structures, with the middle of a smooth cutoff at 330 eV in the searches and then at 540 eV. HSE06, DD-PBE0 and HISS are single points at those structures, at 510 eV. DD-PBE0 has 1/ε∞ = 0.238 of exact exchange, by the film's calculated ε∞, and HISS is a double range-separated hybrid. An even number of electrons was relaxed without spin, and then tested for a lower magnetic state in r²SCAN, but in the hybrids only at saddles with a narrow gap. \"HSE06, relaxed\" is no single point, but has each structure converged again in HSE06. At each charge DFT relaxed starting structures about the site, and for a full shell that stayed there a learned potential proposed more. The lowest form at the site was taken, which needn't be the lowest in the cell. Where hops were searched, it then settled, step by step, into any lower minimum that it reaches with its electrons kept, either over less than 0.2 eV or, if that minimum is no hop away, by a way no higher than its lowest hop. Values are for the settled form unless they say otherwise. A vacancy lies at that O site of the perfect film which is left over when all O are matched to those by the least movement, so it can move while trapped electrons stay on some of the same metals. An ionised one often settles at another site, and its main level then includes that move. Annealing, which wasn't done, would let an ionised one find lower sites and the glass close up further about it, and so raise its levels. Where no other start held two electrons, some moved metals or an O by 1 to 3 Å to make room for them, and how fast such a form arises is unknown. A formation energy has the Fermi level at the conduction edge, counts O from ½O₂ and H from ½H₂ at rest, and has Kumagai and Oba's correction for a charge's images. A level (q/q′) is the Fermi level at which those charges tie. Levels are counted from the same method's conduction edge in the perfect cell, with its atoms at rest, so a negative one is in the gap and a positive one in the band. That edge is at Γ, from a 2×2×2 mesh. Electrons that spread over more than a quarter of the atoms are the band's, and give no value. Atoms' shares and charges, lengths and harmonic wavenumbers are r²SCAN's. A free energy adds the ideal gas and three modes for each atom that comes or goes, and no other change in the film's vibrations or edges. To see whether the glass itself had relaxed, each full shell's form was undone, with any missing O put back in the best of up to 25 holes. A form one hop away wasn't, and may include such a gain. It's the end of one of the lowest few hops, and others may end lower. A metal counts as bonded to O and to H within 2.65 and 2.45 Å for In. A bond to O is broken or made if it passes that by 0.15 Å on both sides. Coordinates are in Å from the O, the vacant site, the H or the middle of two H.", "film's_making": "The film is modelled by 6 cubic and periodic cells of 150 atoms, with no surface and no hydrogen of their own. They're fully oxidised (In at +3), so no cation dopes them, and they have no carriers. A learned potential cooled each from a melt, at 30 K/ps from 1,900 to 700 K, at no pressure. 6 more of this film's cells were dropped for beginning to crystallise. r²SCAN relaxed the cells to zero pressure, though a cube keeps a shear stress, mostly of 1 to 2 GPa, and aged them: it put a vacancy (neutral, and +2) or a proton at each O, or a hydride beside each metal atom, relaxed, undid that and relaxed again, and kept forms that were over 0.04 eV lower with no O–O or metal–metal bond. A wider search can still find lower ones. A sputtered or ALD film isn't made so, and its structure may differ.", "known_errors": "A random sample of defects was repeated, across some tens of amorphous oxides of In or Sn with various other cations. At the same structures, 34 r²SCAN levels differed in VASP by 0.03 eV, and 70 formation energies by 0.05 (root mean squares; 2 and 4% of the gap). From each method's conduction edge, 136 levels lay on average 0.53 eV higher in r²SCAN than in the RPA with G₀W₀'s edge, and 0.38 higher in HSE06 (20 and 14% of G₀W₀'s gap). DD-PBE0's and HISS's differed from the RPA's by 2 and 4% of it (root mean squares), though their gaps are 19 and 23% wider. None of those was a one-electron level, or that of a hydroxyl's own search. The following tests are of the same methods in amorphous In–Ga–Zn oxides, and not in this film. At 34 sites r²SCAN's search was repeated with twice the effort and another seed. Of their 60 forms, 49 kept their energy within 0.05 eV. Seven came out lower, by up to 0.4 eV (about 30% of r²SCAN's gap), and four higher, by up to 0.75. Forms in five compositions were relaxed again in cells eight times as large, in r²SCAN at the lower cutoff and with no new search. Some bare vacancies then gave their electrons to the band, and fell by 0.4 to 1.5 eV (30% of r²SCAN's gap or more), so the small cell can hold forms that a film wouldn't. They were all three neutral ones whose filled level lay within 0.3 eV of the conduction edge, three of 13 from there to 0.7, and seven of nine at +1 within 0.6, but none of 13 deeper forms. With electrons kept at the defect, 39 levels moved by 0.05 eV (root mean square; 4% of that gap), and 81 formation energies by 0.06, but 20 others, in which more than five atoms move over 0.5 Å, by 0.18 (15%). Where the ionised vacancy barely stays at its site, how far it settles depends on the search. ", "lab_check": "Nothing that this method gives for defects in this film has been checked against measurements. Against six measured amorphous oxides with Sn or Mg, HSE06's gaps were on average 31% too narrow, and HISS's and DD-PBE0's 12 and 15% off (root mean squares). What follows is of the same method in oxides of In, Ga and Zn alone. We found no measured thermodynamic level or formation energy of this defect in an amorphous film, so those and their trends with composition are unchecked. In crystalline ZnO, each method makes the vacancy deep, with no stable +1 charge, as is observed. Its filled level's depth there was 32% (1.0 eV) less than its absorption peak's energy in HSE06, which misses our bar of 0.8 eV, and 9 to 11% less in DD-PBE0 and HISS. With no bar set, 53 neutral vacancies' filled levels in amorphous InGaZnO₄ were compared with the mean optical depths of states in two sorts of transistor, which were put down to vacancies only by comparison with DFT. On average HSE06's were 17 and 31% too shallow, DD-PBE0's 36 and 13% too deep, and HISS's within 15%. HSE06's gap of amorphous InGaZnO₄ is 21% under measured ones, and DD-PBE0's and HISS's are 8 to 9% over.", "cell": {"atoms": "In60 O90", "side_Å": 12.55, "film's_density_g/cm³": 7.01}, "site": "cell 3, site 116 (In4), an O that was chosen at random, apart from its cell's others", "that_O_in_the_perfect_film": {"its_metals_(and_how_many_O_each_has)": "In at 2.14 Å (5 O), In at 2.19 Å (5 O), In at 2.27 Å (6 O), In at 2.34 Å (6 O)", "Bader_charge_e": -1.28, "electron's_potential_energy_over_the_mean_at_O_eV": -0.31, "atoms_within_3.5_Å_xyz": "O 0.00 0.00 0.00; In -0.79 -0.68 1.87; In 2.07 -0.55 0.43; In -0.03 -1.22 -1.91; In -0.25 1.81 -1.46; O 1.52 -2.18 -0.82; O 1.23 0.53 -2.45; O 0.09 1.00 2.78; O -1.28 0.23 -2.76; O 0.93 2.91 -0.04; O 0.20 -2.54 1.89; O 2.93 1.13 1.40; In 0.05 2.88 1.95"}, "cell's_gap_eV": {"r²SCAN": 1.03, "HSE06": 1.96, "DD-PBE0": 2.54, "HISS": 2.91, "HSE06, relaxed": 2.03}, "calculated_static_permittivity_in_the_correction": 16.6, "charges": [{"charge": "+2", "starting_structures": "21, of which 21 went to another place or bonding", "has_settled_at_another_O_site": {"its_metals_(and_how_many_O_each_has)": "In at 2.07 Å (5 O), In at 2.12 Å (6 O), In at 2.12 Å (5 O), In at 2.48 Å (6 O)", "Bader_charge_e": -1.29, "electron's_potential_energy_over_the_mean_at_O_eV": -0.13}, "from_the_chosen_site_Å": 2.78, "film's_change": {"furthest_move": "O by 2.76 Å", "move_over_0.5_Å": "5 O and 1 In", "bonds_broken": "3 In–O", "bonds_made": "7 In–O"}, "atoms_within_3.5_Å_xyz": "O 0.89 1.20 -0.17; In 1.62 -0.60 -0.93; In -1.25 1.07 -1.14; O -1.97 -0.78 -0.37; O 0.85 -1.86 0.88; In 0.22 1.89 1.81; In -1.32 -1.93 1.28; O -1.63 2.08 0.74; O -1.18 -0.38 2.68; In -1.26 -2.17 -1.85; O -1.24 -0.25 -2.88; O 0.97 -2.46 -1.76; O 1.79 0.55 -2.76; O 1.78 0.76 2.75; O -0.37 2.91 -1.84", "formation_energy_eV": {"r²SCAN": 1.11, "HSE06": 1.29, "DD-PBE0": 1.8, "HISS": 2.5, "HSE06, relaxed": 1.33}, "of_which_the_images'_correction_in_r²SCAN_eV": 0.3}, {"charge": "+1", "starting_structures": "3, of which 3 gave electrons to the conduction band", "no_form": "r²SCAN found none here, and the hybrids weren't tried."}, {"charge": "0", "starting_structures": "35, of which 21 gave electrons to the conduction band", "trapped_electrons": {"of_the_highest_filled_level": "In with 4 O has 18% (and gains 0.56 e), In with 5 O has 12% (and gains 0.32 e)", "closest_of_those_metals": "In–In at 2.91 Å, against 3.21 in the perfect film"}, "film's_change": {"furthest_move": "O by 0.88 Å", "move_over_0.5_Å": "3 O and 1 In", "bonds_broken": "2 In–O", "bonds_made": "3 In–O"}, "atoms_within_3.5_Å_xyz": "In 1.94 -0.44 0.48; In -0.62 -0.66 1.84; O 1.31 0.57 -1.58; In 0.03 -1.19 -1.99; O 1.47 -2.15 -0.80; In 0.05 2.31 -1.62; O 0.11 1.10 2.79; O -1.10 0.27 -2.90; O 0.98 2.99 0.22; O 0.24 -2.68 1.93; O -0.87 -3.06 -1.39", "trapped_electrons'_Kohn–Sham_level_eV": {"r²SCAN": 0.11, "HSE06": -0.23, "DD-PBE0": -0.77, "HISS": -0.56, "HSE06, relaxed": -0.47}, "formation_energy_eV": {"r²SCAN": 3.34, "HSE06": 3.11, "DD-PBE0": 3.12, "HISS": 3.59, "HSE06, relaxed": 3.06}}], "level_(+2/0)_from_the_conduction_edge_eV": {"r²SCAN": 1.12, "HSE06": 0.91, "DD-PBE0": 0.66, "HISS": 0.54, "HSE06, relaxed": 0.87}, "stable_charge_at_the_conduction_edge,_before_any_hop": {"r²SCAN": "+2", "HSE06": "+2", "DD-PBE0": "+2", "HISS": "+2", "HSE06, relaxed": "+2"}, "those_methods_agree_on_it": true, "notes": ["At charge 0, in r²SCAN and HSE06, the highest filled level lies over the conduction edge or within 0.3 eV of it, so in a larger cell the band may take its electrons.", "At charge 0, r²SCAN's search found a way under 0.2 eV high on which it gives electrons to the conduction band."], "note_on_the_runs": "A run of rough relaxations has up to four, with the time of all and the steps of the longest.", "run_times": ["rough r²SCAN relaxations of a search, in our DFT code, 33 runs (149 to 150 atoms): 38 to 2,231 s each on 4 vCPUs (AMD EPYC, Intel Xeon).", "relaxations with a learned potential, and not DFT (149 atoms): 7 s on one shared H100.", "r²SCAN relaxation and single point, in our DFT code, 4 runs (149 to 150 atoms): 123 to 759 s each on 8 vCPUs (AMD EPYC, Intel Xeon).", "single points in HSE06, DD-PBE0, HISS, with the search for lower states, in our DFT code, 2 runs (149 atoms): 511 to 538 s each on 16 vCPUs (AMD EPYC).", "HSE06 relaxation and single point, in our DFT code, 2 runs (149 atoms): 309 to 649 s each on 16 vCPUs (AMD EPYC).", "the molecule O₂ in each method, in our DFT code (2 atoms): 202 s on 8 vCPUs (AMD EPYC).", "r²SCAN force constants by finite differences, in our DFT code (150 atoms): 404 s on 8 vCPUs (Intel Xeon).", "single points in HSE06, DD-PBE0, HISS, with the search for lower states, in our DFT code (150 atoms): 41 s on one H100.", "HSE06 relaxation and single point, in our DFT code (150 atoms): 18 s on one H100.", "single points in r²SCAN, HSE06, DD-PBE0, HISS, with the search for lower states, in our DFT code (150 atoms): 2,017 s on 32 vCPUs (AMD EPYC).", "single points in HSE06, with the search for lower states, in our DFT code (150 atoms): 684 s on 32 vCPUs (AMD EPYC)."]}